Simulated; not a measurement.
{"property": "XPS core-level shifts at a defect", "host": "rutile GeO₂", "formula": "GeO2", "space_group": "P4_2/mnm", "defect": "Ga on a site of Ge next to Si on a site of Ge", "symbol": "Ga_Ge–Si_Ge(-1)", "charge": -1, "series": ["Core-level shifts of Si in rutile GeO₂", "Core-level shifts of Ga in rutile GeO₂", "Core-level shifts of the host's atoms around a guest on a site of Ge next to Si on a site of Ge in rutile GeO₂"], "method": "Every value is calculated by DFT, and not measured, in the plane-wave PAW program VASP 6.6.1. The cell has 144 sites, on a lattice from r²SCAN in our DFT code, with one mean-value k-point, a cutoff of 410 eV, a finer grid for the density than usual and the PAW files Ga_d_GW, Ge_d_GW, O and Si_GW. The start is the lowest state of this charge in an earlier search of many sites, shapes and spins, in r²SCAN and HSE06. Its relaxation is in the meta-GGA r²SCAN, as a closed shell. That state's bonds, charges and core levels are used to choose at most three atoms, within 5.5 Å of the defect. On that structure, r²SCAN, the screened hybrid HSE06 and the GGA PBEsol give each one's binding energy as the difference of two total energies (ΔSCF), without and with a whole core hole. Its electron leaves the cell, the valence electrons relax, and the atoms and the other core electrons are held. The hole has no spin, and there is no spin–orbit coupling. Such an energy holds a constant of the PAW file, so only its shift is given, from a reference in the same supercell. Our own code aligns each cell with the perfect one by its far atoms' core levels, and takes out the potential of a charged defect's images, as Kumagai and Oba's point charges (Phys. Rev. B 89, 195205) in the crystal's calculated static permittivity. Bader charges are from critic2, with the smooth valence density summed in the whole density's basins, so they can differ from all-electron ones. The warm-ups start from neutral atoms' density, which in a charged cell draws a harmless warning from VASP's mixer (BRMIX).", "definitions": "A positive shift is to a higher binding energy. It's that between two peaks of one sample, with one Fermi level, in the limit of few defects. A defect that moves the Fermi level also moves all the peaks together, which isn't counted. A charged defect's own potential is counted, with no screening by free carriers or by a nearby defect of the other sign. The initial-state part is from the Kohn–Sham core level in the ground state, and the screening part is the rest, which is negative where the electrons screen the hole better than at the reference. The final state is the one that an SCF with a closed shell reached, and there are no satellites, widths or intensities. Few atoms lie beside a dilute defect, so a shift doesn't show that its peak could be seen. A small v is a vacancy.", "lab_check": "This method missed its lab check, whose mark was a mean miss of 25%. On 36 shifts of a host's atom with one or two known bonds changed, r²SCAN's mean miss was 0.63 eV, or 56% of the measured shifts' mean size (59% in HSE06 and 52% in PBEsol). Of the 34 that were measured at 0.3 eV or more, it gave 33 the right sign and 1 almost no shift, but it gave the smaller shift of Si–H in silicon the wrong sign. All are lines of O, C, Si, Ge or As, so no metal's line was checked, and none was measured at a lone defect in a bulk crystal. They are of the same bond at a surface, at an interface or in a film, where its strain, screening and charge differ. Our shift was too large in 13 of the 14 where our defect was charged (mostly O–H), and too small in 15 of the 22 where it was neutral. On 6 shifts between two forms of a guest, mostly in heavily doped or implanted samples, r²SCAN's mean miss was 2.55 eV (89%), with every sign right. Most of that miss is from two shifts in SiO₂ between forms of opposite charge, which it made about 2.5 times too large.", "known_error": "In our tests in r²SCAN, a cell about twice as large moved 35 shifts at 16 charged defects by a mean 0.02 eV (1.5% of their mean size) and at most 0.08, and 12 shifts at 6 neutral ones by a mean 0.04 eV (6%) and at most 0.15, at a deep defect in silicon. A cutoff of 600 eV with harder PAW files for the light elements moved 20 shifts by a mean 0.01 eV (0.7%). Like atoms' core levels in the perfect cells differ by up to 0.04 eV, and mostly by under 0.01, so a shift of under 0.1 eV means little. Searching 61 defects again, with three times the random moves, found a lower state at 7 of their 183 stable charges (4%).", "notes": ["In our tests on a few gas molecules, the frozen core of this PAW file for Si made Si 2p shifts about 10% larger than all-electron ΔSCF's in PySCF with bonds to F or Cl, and about 20% with bonds to O."], "lines": [{"line": "Si 2p", "atom": "Si1", "which": "the defect's own Si", "neighbours_in_r²SCAN": "6 O at 1.75 to 1.86 Å", "Bader_charge_in_r²SCAN_e": 3.25, "against": "the line of Si_Ge(0) in the same crystal", "shift_eV": {"r²SCAN": -0.49, "HSE06": -0.49, "PBEsol": -0.47}, "agreement_between_methods": "The three methods agree on the sign. They span 0.02 eV, or 4% of their mean size.", "parts_in_r²SCAN_eV": {"initial_state": -0.51, "screening": 0.02}, "alignment_and_images_included_in_r²SCAN_eV": -0.25, "reference_sites_in_r²SCAN": [{"neighbours": "6 O at 1.79 to 1.85 Å", "Bader_charge_e": 3.25}]}, {"line": "Ga 2p", "atom": "Ga2", "which": "the defect's own Ga", "neighbours_in_r²SCAN": "6 O at 1.95 Å", "Bader_charge_in_r²SCAN_e": 2.04, "against": "the line of Ga_Ge(-1) in the same crystal", "shift_eV": {"r²SCAN": 0.07, "HSE06": 0.07, "PBEsol": 0.07}, "agreement_between_methods": "The three methods agree that it's within 0.1 eV of zero. They span 0.00 eV.", "parts_in_r²SCAN_eV": {"initial_state": 0.06, "screening": 0.01}, "alignment_and_images_included_in_r²SCAN_eV": 0.02, "reference_sites_in_r²SCAN": [{"neighbours": "6 O at 1.94 to 1.96 Å", "Bader_charge_e": 2.04}]}, {"line": "O 1s", "atom": "O4", "which": "the O whose bonds the defect changes most, or one of several such, which is on or near a site of its own, 1.8 Å from the nearest part of the defect", "neighbours_in_r²SCAN": "1 Si at 1.75 Å, 1 Ge at 1.87 Å and 1 Ga at 1.95 Å", "Bader_charge_in_r²SCAN_e": -1.43, "against": "the line of O in the perfect crystal", "shift_eV": {"r²SCAN": -0.7, "HSE06": -0.72, "PBEsol": -0.66}, "agreement_between_methods": "The three methods agree on the sign. They span 0.06 eV, or 9% of their mean size.", "parts_in_r²SCAN_eV": {"initial_state": -0.95, "screening": 0.25}, "alignment_and_images_included_in_r²SCAN_eV": -0.24, "reference_sites_in_r²SCAN": [{"neighbours": "3 Ge at 1.88 to 1.91 Å", "Bader_charge_e": -1.29}]}], "structure_in_r²SCAN": {"shape": "One Si lies on a 6-fold site of Ge, with 6 O at 1.75 to 1.86 Å. One Ga lies on a 6-fold site of Ge, with 6 O at 1.95 Å. Those two atoms are 2.83 Å apart.", "largest_force_eV_per_Å": 0.02, "triplet_above_the_closed_shell_at_this_structure_and_k_point_eV": 3.29, "nearest_and_most_shifted_atoms": {"columns": "atom, x, y and z (Å from the defect's middle), Bader charge (e), and initial-state shift (eV; Ga 2p, Ge 2p, O 1s and Si 2p) from its own site in the perfect crystal, or for one of the defect's own atoms from its reference", "rows": ["Si1 0.000 0.000 1.413 +3.25 -0.51", "Ga2 0.000 0.000 -1.412 +2.04 +0.06", "O3 0.845 -0.845 0.129 -1.43 -0.95", "O4 -0.846 0.846 0.129 -1.43 -0.95", "O5 -0.830 0.830 2.789 -1.41 -0.36", "O6 0.830 -0.830 2.789 -1.41 -0.36", "O7 -1.314 -1.314 1.429 -1.39 -0.44", "O8 1.314 1.314 1.429 -1.39 -0.44", "O9 0.874 -0.874 -2.920 -1.30 -0.85", "O10 -0.874 0.874 -2.920 -1.30 -0.85", "O11 1.381 1.381 -1.443 -1.29 -0.67", "O12 -1.381 -1.381 -1.443 -1.29 -0.67", "Ge13 0.000 0.000 4.258 +2.57 -0.18", "Ge14 0.000 0.000 -4.291 +2.58 -0.46", "O15 3.045 -1.335 -1.436 -1.29 -0.24", "O16 1.335 -3.045 -1.436 -1.29 -0.24"]}, "references": {"Ga_Ge(-1)": "One Ga lies on a 6-fold site of Ge, with 6 O at 1.94 to 1.96 Å.", "Si_Ge(0)": "One Si lies on a 6-fold site of Ge, with 6 O at 1.79 to 1.85 Å."}, "primitive_cell_Å": ["0.0000 0.0000 2.8701", "4.4116 0.0000 0.0000", "0.0000 4.4116 0.0000"], "supercell_matrix": [[3, 0, 2], [-3, 2, 0], [-3, 0, 2]], "nearest_image_Å": 12.3}, "run_times": ["r²SCAN relaxation in VASP, with core levels and a triplet's single point, 3 runs (144 atoms): 596 to 1,200 s each on 16 vCPUs (AMD EPYC, Intel Xeon).", "r²SCAN relaxation of the perfect cell in VASP, with core levels (144 atoms): 446 s on 16 vCPUs (AMD EPYC).", "r²SCAN single point in VASP, and its Bader charges in critic2, 4 runs (144 atoms): 403 to 477 s each on 16 vCPUs (AMD EPYC, Intel Xeon).", "r²SCAN single points without a core hole and with each, in VASP, from a semilocal warm-up, 4 runs (144 atoms): 425 to 1,322 s each on 16 vCPUs (AMD EPYC, Intel Xeon).", "HSE06 single point without a core hole, in VASP, from a semilocal warm-up, 4 runs (144 atoms): 814 to 1,397 s each on 16 vCPUs (AMD EPYC, Intel Xeon).", "HSE06 single point with a core hole, in VASP, from a semilocal warm-up, 6 runs (144 atoms): 864 to 1,435 s each on 16 vCPUs (AMD EPYC, Intel Xeon).", "PBEsol single points without a core hole and with each, in VASP, from a semilocal warm-up, 4 runs (144 atoms): 307 to 483 s each on 16 vCPUs (AMD EPYC).", "PBEsol single point without a core hole, in VASP, from a semilocal warm-up (144 atoms): 263 s on 16 vCPUs (AMD EPYC)."]}